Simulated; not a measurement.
{"formula": "K2Cu2ThS4", "space_group": "C2/m", "property": "lattice thermal conductivity", "of": {"temperature_K": 300}, "method": {"name": "the phonons' Boltzmann equation with three-phonon, four-phonon and isotope scattering, and wave-like tunnelling between branches, on forces from r²SCAN", "program": "The DFT code, phono3py 4.13 and FourPhonon 1.3, with our own scripts for the force constants", "known_error": "In our test of r²SCAN near 300 K on 7 crystals with such strongly damped phonons, it was typically a factor of 1.4 from the measured value, and mostly too low."}, "notes": ["The conductivity is a mean over directions, for the perfect lattice as it is at 0 K, whether or not that survives to this temperature.", "The force constants were fitted to the forces in 158 randomly displaced supercells, with Born charges found by perturbation theory with r²SCAN.", "The strongest bonds set the cubic forces' share, which says little of a loosely held atom.", "The carriers' medians are weighted by the heat that each mode carries, and that of the free path needn't be the product of the other two. These medians follow whichever modes still carry the heat, so more scattering can raise them.", "The carriers' speed along a direction is only its part that way, and the figures that name no direction are of the mean.", "Branches are counted from the lowest at each wavevector.", "The phonons' mesh has 1,050 wavevectors, and a listed mode's share of the heat is that of all its equivalent wavevectors together. The modes nearest Γ also stand for the longer waves that the mesh misses, so their shares, and those of the lowest frequencies, depend on the mesh. The four-phonon rates are sampled at random, so the lifetime and share of a mode that is scattered mostly that way can be far off.", "Tunnelling between branches is in the conductivity, and is left out of the shares of the heat and of the medians.", "An element's sites are numbered in the order in which the structure lists them.", "Wavevectors q are in the reciprocal axes of the conventional cell.", "The vibrations are calculated without spin–orbit coupling, which can shift them with such heavy atoms.", "The remaining notes are on the crystal's structure and ground state.", "r²SCAN puts Cu's and Ag's filled d levels too high, so such a compound's gap is typically 0.6 to 1.1 eV too narrow, and can close."], "caution": "Some of these results are doubtful; see the notes after them.", "values": {"conductivity_W_per_m_K": 1.6, "conductivity_by_axis_W_per_m_K": {"a": 1.6, "b": 2.1, "c": 1.0}, "isotopically_pure_conductivity_W_per_m_K": 1.6, "conductivity_in_100_nm_grains_W_per_m_K": 1.3, "conductivity_by_axis_within_one_100_nm_grain_W_per_m_K": {"a": 1.3, "b": 1.8, "c": 0.72}, "frequency_below_which_heat_is_carried_in_100_nm_grains_cm-1": {"50%": 46, "90%": 107}, "percent_of_heat_by_the_lowest_three_branches_in_100_nm_grains": 83, "lattice_thermal_diffusivity_mm2_per_s": 0.94, "isochoric_heat_capacity_MJ_per_m3_K": 1.69, "heat_carriers": {"median_free_path_nm": 17, "median_speed_km_per_s": 2.2, "median_lifetime_ps": 7.5, "percent_of_heat_capacity_that_carries_half_the_heat": 1.2}, "heat_carriers_along_the_best_direction": {"median_speed_km_per_s": 1.7, "median_lifetime_ps": 6.2, "percent_of_heat_capacity_that_carries_half_the_heat": 1.2}, "heat_carriers_along_the_worst_direction": {"median_speed_km_per_s": 1.6, "median_lifetime_ps": 13, "percent_of_heat_capacity_that_carries_half_the_heat": 0.2}, "frequency_below_which_heat_is_carried_cm-1": {"50%": 42, "90%": 83}, "percent_of_heat_by_frequency_cm-1": {"0 to 20": 9, "20 to 40": 37, "40 to 60": 33, "60 to 80": 10, "80 to 100": 2, "100 to 120": 2, "120 to 140": 2, "over 140": 5}, "percent_of_heat_by_branch": {"1": 27, "2": 31, "3": 28, "4": 2, "5": 1, "6": 1, "7 to 27": 9}, "modes_that_carry_the_most_heat": [{"branch": 3, "at": "q = (1/5, 0, 0)", "equivalent_wavevectors": 2, "frequency_cm-1": 23, "speed_km_per_s": 4.6, "lifetime_ps": 34, "percent_of_heat": 2.8}, {"branch": 3, "at": "q = (0, 1/15, 0)", "equivalent_wavevectors": 2, "frequency_cm-1": 25, "speed_km_per_s": 4.5, "lifetime_ps": 27, "percent_of_heat": 2.6}, {"branch": 3, "at": "q = (0, 0, 1/7)", "equivalent_wavevectors": 2, "frequency_cm-1": 25, "speed_km_per_s": 3.6, "lifetime_ps": 37, "percent_of_heat": 2.6}, {"branch": 2, "at": "q = (1/5, 1/15, 0)", "equivalent_wavevectors": 4, "frequency_cm-1": 22, "speed_km_per_s": 2.9, "lifetime_ps": 26, "percent_of_heat": 1.8}, {"branch": 2, "at": "q = (1/5, 0, −1/7)", "equivalent_wavevectors": 2, "frequency_cm-1": 17, "speed_km_per_s": 2.5, "lifetime_ps": 52, "percent_of_heat": 1.8}, {"branch": 2, "at": "q = (0, 1/15, 1/7)", "equivalent_wavevectors": 4, "frequency_cm-1": 21, "speed_km_per_s": 2.4, "lifetime_ps": 29, "percent_of_heat": 1.4}, {"branch": 3, "at": "q = (1/5, 1/15, 0)", "equivalent_wavevectors": 4, "frequency_cm-1": 30, "speed_km_per_s": 4.0, "lifetime_ps": 11, "percent_of_heat": 1.3}, {"branch": 3, "at": "q = (0, 1/15, 1/7)", "equivalent_wavevectors": 4, "frequency_cm-1": 30, "speed_km_per_s": 3.3, "lifetime_ps": 14, "percent_of_heat": 1.3}], "heat_capacity_weighted_anharmonic_linewidth_percent_of_frequency": 6.0, "cubic_forces_at_classical_thermal_displacements_percent_of_harmonic": 23, "four_phonon_percent_of_heat_carrying_phonons_scattering": 17, "tunnelling_percent_of_conductivity": 9}, "structure": {"cell": {"a": 14.533, "b": 4.013, "c": 7.617, "beta": 110.18}, "sites": [["K", "4i", 0.1378, 0, 0.566], ["Cu", "4i", 0.3185, 0, 0.012], ["Th", "2a", 0, 0, 0], ["S", "4i", 0.2028, 0, 0.1728], ["S", "4i", 0.4767, 0, 0.2376]], "relaxed_in": "r²SCAN", "starting_structure": "a measured one from the Crystallography Open Database"}, "ground_state": {"method": "r²SCAN", "program": "dft", "energy_above_hull_meV_per_atom": 1, "magnetic_order": "none"}, "notes_on_the_results": {"notes": ["The conductivity would be 23% higher without four-phonon scattering, and 1% lower in the relaxation-time approximation.", "Our own correction for the longest sound waves, which phono3py's mesh samples poorly, gives 10% of the conductivity.", "The grains' walls are taken to scatter every phonon. The conductivity in grains includes 0.14 W/(m K) of tunnelling, which was calculated again with the walls' scattering added to the modes' widths. The values by axis within one grain include tunnelling.", "Tunnelling isn't calculated again for the mean values without four-phonon scattering and with one isotope of each element, but is held at 0.14 W/(m K).", "By the fitted force constants, the lowest optical mode at Γ is 73 cm⁻¹, with 39% of its kinetic energy on Cu, 25% on K, 24% on Th and 12% on S; and the lowest mode of the waves that double the cell, at q = (0, 0, 1/2), is 22 cm⁻¹, moving the atoms mostly along b, with 45% of its kinetic energy on Th, 25% on Cu and 21% on S (11% on S2 and 11% on S1). Under 40 cm⁻¹ the fit can be off by tens of cm⁻¹, and can hide a weak instability. A mode can be low because its atoms are heavy, so these shares needn't show which atom is held most loosely.", "At 300 K its phonons are strongly damped. Heat then also shifts their frequencies, which is left out, and can change the value by a third or more.", "A separate calculation of its harmonic spectrum, by frozen waves, found no imaginary mode at its own wavevectors."]}, "run_times": {"this_property": ["Drawing of randomly displaced supercells: 1 s on 4 vCPUs (Intel Xeon).", "r²SCAN single point, 86 runs: from 9 s (36 atoms, 12 k-points) to 22 s (45 atoms, 18 k-points) on 16 vCPUs (AMD EPYC), summing to 19 min.", "r²SCAN single point, 76 runs: from 17 s (27 atoms, 2×2×2 k-mesh) to 35 s (27 atoms, 16 k-points) on 4 vCPUs, summing to 35 min.", "r²SCAN DFPT permittivity and Born charges with their ground state (9 atoms, 108 k-points, further k-points of its own for the field's response): 34 s on 16 vCPUs (AMD EPYC).", "phono3py and FourPhonon, phonon Boltzmann transport with three-phonon scattering and randomly sampled four-phonon processes, after a fit of force constants to given forces (9 atoms, 1,050 three-phonon q-points): 4.3 min on 16 vCPUs (AMD EPYC).", "Together these used 8.7 vCPU-hours."]}}